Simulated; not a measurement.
{"formula": "SnSe", "space_group": "Pnma", "property": "point defect", "of": {"defect": "F on Se's site"}, "method": {"name": "r²SCAN+rVV10 supercell at one k-point, searched from several starting structures in PBEsol, corrected for its size, and set against HSE06's band edges, with the energies of the states that are stable or nearly so from a larger supercell of 96 atoms", "program": "VASP 6.6.1, with our DFT code for the band edges and the permittivity, and pydefect 0.10.1 for the correction", "known_error": "Twenty donors' levels were 0.15 eV from measured ones on average, but the seven deeper than 0.1 eV were 0.4 off and the worst 1.4; formation energies were 0.5 eV off for Schottky and Frenkel pairs, nearly all in halides, and a like calculation of neutral oxygen vacancies was 0.8 eV off; those tests had no larger supercell."}, "notes": ["Charges from +1 to −1 were calculated, in a supercell of 48 atoms whose images lie 10.0 Å apart. There, at one mean-value k-point, away from Γ, VASP relaxed twelve defect structures with PBEsol, and then, with r²SCAN+rVV10, the best at each charge that the defect held. A relaxation stops, often at its first step in the second functional, once it is predicted to gain under 4 meV more in the first or 8 meV in the second, and that gain is counted. One that runs out of steps may have up to 50 meV left. The size correction (after Kumagai and Oba) uses a static permittivity of 26 to 37 by axis.", "F₂ is taken as no richer than at 1000 K and 1 bar, and all else is at 0 K.", "A DX centre isn't ruled out, since the search has missed that deep state of charge −1 in other such donors. Only the nearest neighbours are listed, so longer bonds may be left out."], "caution": "The crystal's structure or ground state is in some doubt; see the notes after the results.", "values": {"host_band_gap_eV": 1.04, "stable_charges": [1, 0], "further_charges_may_be_stable": true, "transition_levels": [{"charges": "+1/0", "above_valence_band_eV": 1.04, "below_conduction_band_eV": 0.0, "kind": "shallow donor"}], "formation_energy_with_fermi_level_at_valence_band_top_eV": {"+1": 0.32, "0": 1.36, "-1": 2.56}, "formation_energy_with_fermi_level_in_mid_gap_eV": 0.84, "growth_for_these_energies": {"favours_the_defect": "most", "chemical_potentials_from_elements_at_0_K_eV": {"F": -3.66, "Se": -0.96}, "in_equilibrium_with": ["elemental Sn", "solid SnF₂ from the Materials Project"]}}, "structure": {"cell": {"a": 11.528, "b": 4.121, "c": 4.577}, "sites": [["Sn", "4c", 0.1179, 0.25, 0.1162], ["Se", "4c", 0.3536, 0.25, 0.0145]], "relaxed_in": "r²SCAN+rVV10", "starting_structure": "a calculated one from the Materials Project"}, "ground_state": {"method": "r²SCAN+rVV10", "program": "our DFT code", "energy_above_hull_meV_per_atom": 0, "magnetic_order": "none"}, "notes_on_the_results": {"notes": ["Aligned by the mean electrostatic potential, HSE06's valence-band top lies 0.12 eV below r²SCAN+rVV10's, and its conduction-band bottom 0.06 eV above r²SCAN+rVV10's, whose gap is 0.87 eV with the supercell's settings. These values leave out spin–orbit coupling, which narrows the ground state's gap by 0.03 eV. Unless it is said below, a deep level stays put while those edges move, so its depth changes by that edge's shift.", "With r²SCAN+rVV10, VASP also relaxed the states that are stable or nearly so in a larger supercell, of 96 atoms whose images lie 14.7 Å apart, and corrected them likewise. That changed their energies by −0.04 eV at +1, +0.15 eV at 0 and +0.25 eV at −1. The results include those changes, while the structures and any other state's energy are the first cell's. Counting from the valence-band top, the first cell alone gave (+1/0) at 0.91 eV.", "The level (+1/0) is shallow: no deeper state of its electron was found by a search that began in PBEsol, and a hydrogen-like model with a calculated band mass of 0.24 free-electron masses binds it by under 0.01 eV. No negative state was found to be stable in the gap (though the crossing (+1/−1) lies only 0.08 eV inside the conduction band).", "At a charge of +1, it has 3 Sn at 2.33 to 2.60 Å, where Se had 3 Sn at 2.77 Å, and lies 0.7 Å off the site.", "At a charge of −1 it or the atoms near it can rearrange, but the best such structure that was found misses being stable by 0.16 eV where it comes nearest: it has 2 Sn at 2.19 to 2.29 Å, where Se had 3 Sn at 2.77 Å, and lies 0.7 Å off the site.", "The remaining notes are on the crystal's structure and ground state.", "At its size, the gap in r²SCAN+rVV10 is typically 20 to 40% too narrow, by our tests, and can be under half the real one."]}, "run_times": {"this_property": ["Our DFT code, r²SCAN single point, 2 runs (8 atoms): 13 s (192 k-points) and 19 s (48 k-points) on 4 vCPUs.", "Our DFT code, r²SCAN single point with band energies, 4 runs (8 atoms): from 7 s (96 k-points, bands at 4 k-points) to 11 s (48 k-points, bands at 50 k-points) on 4 vCPUs, summing to 35 s.", "Our DFT code, HSE06 single point with band energies (8 atoms, 72 k-points, bands at 7 k-points): 93 s on 16 vCPUs (AMD EPYC).", "Our DFT code, r²SCAN DFPT Γ-point phonons, permittivity and Born charges with their ground state (8 atoms, 100 k-points, 440-point k-mesh for the density and further k-points of its own for the field's response): 1.7 min on 16 vCPUs (AMD EPYC).", "pydefect, finite-size charge corrections, 13 runs: 2 to 3 s each on 4 vCPUs, summing to 32 s.", "Its runs, timed or not, include those on the perfect crystal, and any on an element, but not those behind its hull of competing phases."]}}